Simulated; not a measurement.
{"material": "amorphous SiO₂/largely crystalline HfO₂ with an oxide layer of 75% Th and 25% Ba", "family": "dipole layers between amorphous silica and largely crystalline hafnia", "design": {"dopant": "Th", "codopant": "Ba", "share": 25}, "added_cations_1e14_per_cm2": {"Ba": 1.81, "Th": 5.44}, "method": "Learned potentials made this structure. NEP89 quenched the two films, and PET-MAD relaxed them, and then, with every mass set to 25 u, melted the middle of the stack at 5000 K, held it at 3200 K for 4.5 ps, cooled it to 1400 K in 9 ps and then to 100 K, and relaxed it. r²SCAN at 500 eV (PAW, Γ point, dipole correction) then relaxed it for up to 12 steps, towards 0.12 eV/Å. Atoms tagged 0 stayed where the potentials put them, and those tagged 2 moved as one body. The undoped stacks' and crystalline oxides' values were calculated beforehand in the DFT code, with the same PAW files. A threshold shift is the vacuum step of a blank, which is the same stack with a layer of HfO₂, less this stack's.", "check_against_measurements": "This method missed its check: for six elements, differences between mean shifts were 0.32 V off, where 0.25 was allowed and predicting no change gives 0.44. That supports a large change's direction, and not its size. The other quantities are unchecked. No measured shift was compared for Ba. No measured shift was compared for Th.", "limits": "There is no silicon channel, gate metal or fixed charge, and the layer was put at the interface by hand. The potentials have no explicit long-range electrostatics. PET-MAD's energies favour large dipoles more than r²SCAN's do, so it probably exaggerates differences between layers. The slab's free faces can set its gap. The melt's height is fixed by an assumed volume for each oxide, which the added thickness mostly repeats.", "note": "This is one small glass. Its step scatters from glass to glass by 0.6 to 1.2 V, depending on the layer, so only the mean of many is a prediction. A state's shares are as the DFT code divides it among the atoms, and another division would give other shares.", "zero_of_the_shifts": "The blank only adds HfO₂ to HfO₂, which should shift nothing, yet its vacuum step lies 0.26 ± 0.05 V from that of the stack with no layer, for an unknown cause. So the zero of these shifts is unsure by about that much, and those from the blank were mostly more negative than the measured ones.", "threshold_shift_of_all_cells_V": {"mean": -0.793, "standard_error": 0.072, "cells": 128, "mean_from_the_stack_with_no_layer": -0.529}, "r2SCAN": {"vacuum_step_hafnia_less_silica_eV": -1.26, "slab_gap_eV": 3.973, "highest_filled_state_shares": {"O": 0.94, "Si": 0.0, "Hf": 0.03, "Ba": 0.0, "Th": 0.02}, "lowest_empty_state_shares": {"O": 0.39, "Si": 0.0, "Hf": 0.6, "Ba": 0.0, "Th": 0.01}, "threshold_shift_V": -0.562, "largest_force_left_eV_per_angstrom": 0.089, "dopants": {"Ba": {"effective_coordination_number": 5.62, "oxygen_bond_angstrom": 2.7, "share_of_its_oxygens_on_Si": 0.57, "share_of_its_oxygens_on_Hf": 0.43}, "Th": {"effective_coordination_number": 5.84, "oxygen_bond_angstrom": 2.335, "share_of_its_oxygens_on_Si": 0.23, "share_of_its_oxygens_on_Hf": 0.73}}, "Si_O_Si_bridges": 44, "oxygens_on_one_Si": 9, "O_O_bonds": 0}, "structure_from_the_learned_potentials": {"cell_angstrom": [10.5, 10.5, 30.0], "elements": "O O Si O O O O O O Si Si Si Si O O Si O Si O O O Si Si O O Si O O Si O O O O Si O Si Si O O Si O O O O O O O O Si O O O Si O O O O Si Si Si Si O Si Si O O O O O Si O O Hf O O Hf O Hf Hf O O O Hf Hf O O Hf O Hf O Hf O O O Hf O Hf O O O O O Hf O O O O O O O O O O O O O O O O Hf O O Hf Hf O O O Hf O O Hf Hf O O O Hf O O Hf Hf O Hf Hf Hf Ba O O Th O O O O Th Ba O O O Th O O O Th O O Th Th", "tags": "1100100101001000111011101110101010011110011010010110010101100001001110102121212121212111222222121111122122221112111121111112112222112222122121221111111111111111111111", "positions_angstrom": [[2.884, 3.142, 12.739], [4.405, 8.561, 10.018], [0.344, 5.976, 6.336], [9.718, 9.804, 5.524], [4.19, 2.399, 10.531], [4.152, 6.838, 8.023], [7.251, 0.693, 5.409], [9.502, 7.142, 11.54], [0.529, 8.757, 7.643], [7.223, 9.866, 11.334], [0.458, 9.596, 9.015], [3.5, 6.407, 6.596], [5.563, 5.585, 11.778], [6.832, 5.11, 6.886], [0.654, 3.058, 8.068], [5.507, 4.121, 6.754], [6.97, 0.035, 9.83], [9.663, 8.425, 12.621], [8.175, 6.116, 9.221], [6.113, 8.684, 8.028], [1.505, 2.591, 10.442], [5.325, 3.427, 9.858], [8.632, 7.486, 10.101], [4.323, 5.068, 6.139], [0.565, 9.282, 12.526], [1.915, 9.68, 11.705], [7.134, 5.732, 11.823], [5.189, 3.599, 8.262], [0.362, 2.115, 9.371], [5.562, 2.706, 5.882], [7.318, 8.265, 10.598], [8.28, 10.356, 7.612], [7.5, 1.045, 11.894], [6.818, 10.139, 8.295], [4.544, 0.043, 5.492], [2.798, 2.227, 11.352], [4.908, 10.145, 16.826], [5.743, 9.594, 12.086], [9.635, 8.761, 9.624], [5.759, 1.071, 6.046], [3.595, 9.379, 7.643], [4.869, 6.994, 12.106], [6.841, 3.019, 10.279], [9.48, 6.137, 7.266], [5.395, 0.006, 18.385], [8.721, 3.647, 7.616], [3.735, 7.748, 5.634], [1.623, 9.397, 10.139], [0.486, 8.895, 6.009], [9.408, 2.132, 10.118], [9.416, 7.706, 14.059], [1.92, 6.02, 6.814], [4.563, 8.34, 8.447], [3.225, 5.507, 14.23], [1.916, 9.595, 5.564], [4.979, 4.907, 10.436], [0.292, 7.362, 5.44], [4.625, 8.506, 11.613], [8.095, 2.37, 11.145], [8.717, 0.44, 6.14], [3.476, 9.358, 6.014], [0.119, 4.393, 5.857], [10.071, 3.192, 6.851], [3.801, 4.1, 13.739], [9.642, 1.796, 6.139], [0.574, 0.648, 8.639], [3.181, 8.877, 12.262], [2.343, 0.762, 11.948], [6.278, 9.732, 16.03], [8.234, 5.179, 7.753], [8.46, 9.477, 12.44], [5.866, 0.78, 7.642], [6.657, 5.772, 23.065], [10.042, 9.735, 16.545], [4.908, 6.885, 22.774], [8.383, 3.902, 16.855], [6.656, 4.399, 24.537], [4.779, 3.667, 20.494], [1.41, 3.108, 24.165], [8.242, 0.238, 18.726], [3.159, 4.399, 24.536], [6.633, 2.736, 20.423], [8.408, 8.358, 24.161], [3.034, 2.399, 16.987], [1.411, 9.613, 22.578], [3.418, 5.226, 20.46], [8.369, 3.828, 20.542], [8.562, 2.934, 18.709], [3.157, 5.772, 23.062], [3.158, 9.649, 24.537], [10.158, 0.525, 23.061], [10.158, 4.401, 24.537], [3.158, 1.958, 24.591], [6.658, 7.208, 24.59], [1.352, 9.505, 20.475], [1.41, 4.363, 22.581], [10.137, 6.71, 18.707], [9.802, 5.471, 17.023], [7.023, 8.165, 20.431], [1.688, 2.672, 18.599], [10.164, 0.255, 20.911], [8.406, 4.363, 22.582], [8.408, 3.108, 24.164], [8.624, 3.3, 12.365], [10.158, 1.96, 24.589], [3.157, 7.208, 24.587], [4.908, 1.636, 22.774], [10.158, 7.211, 24.588], [4.66, 2.867, 18.583], [3.096, 0.044, 20.946], [10.11, 8.259, 20.098], [8.406, 9.613, 22.577], [10.227, 3.206, 20.801], [1.724, 0.907, 16.404], [6.9, 6.905, 15.164], [2.767, 8.056, 20.204], [8.408, 6.887, 22.773], [3.186, 2.742, 21.069], [9.617, 2.442, 16.253], [6.643, 1.664, 18.662], [1.944, 3.57, 15.873], [3.704, 9.08, 16.956], [1.657, 9.275, 16.669], [6.658, 0.522, 23.064], [1.367, 7.447, 17.803], [6.682, 0.195, 20.923], [10.157, 9.651, 24.53], [1.409, 8.358, 24.161], [4.908, 9.61, 22.58], [1.41, 1.64, 22.774], [8.439, 9.636, 20.425], [1.589, 3.703, 20.378], [4.909, 4.361, 22.579], [6.659, 1.958, 24.59], [6.659, 9.649, 24.536], [4.909, 8.356, 24.163], [7.414, 4.268, 15.106], [8.408, 1.639, 22.773], [3.158, 0.522, 23.065], [2.981, 6.512, 18.93], [1.408, 6.888, 22.772], [6.894, 6.523, 19.282], [10.157, 5.773, 23.065], [4.909, 3.107, 24.163], [6.385, 1.706, 14.426], [4.374, 1.026, 16.192], [4.449, 3.394, 15.07], [10.317, 1.26, 18.019], [1.128, 5.505, 19.479], [1.315, 10.13, 18.623], [6.906, 2.339, 16.874], [8.293, 7.588, 18.026], [8.551, 5.418, 13.43], [0.47, 2.243, 14.141], [6.503, 5.281, 20.841], [5.198, 4.485, 12.961], [1.553, 7.986, 15.212], [4.861, 9.253, 20.285], [4.996, 7.154, 18.957], [8.821, 5.622, 19.819], [0.018, 4.834, 14.131], [1.41, 5.825, 15.656], [3.462, 5.676, 17.129], [6.78, 5.153, 17.701], [8.208, 8.538, 15.997], [5.421, 5.467, 15.945]]}, "structure_after_r2SCAN": {"cell_angstrom": [10.5, 10.5, 30.0], "elements": "O O Si O O O O O O Si Si Si Si O O Si O Si O O O Si Si O O Si O O Si O O O O Si O Si Si O O Si O O O O O O O O Si O O O Si O O O O Si Si Si Si O Si Si O O O O O Si O O Hf O O Hf O Hf Hf O O O Hf Hf O O Hf O Hf O Hf O O O Hf O Hf O O O O O Hf O O O O O O O O O O O O O O O O Hf O O Hf Hf O O O Hf O O Hf Hf O O O Hf O O Hf Hf O Hf Hf Hf Ba O O Th O O O O Th Ba O O O Th O O O Th O O Th Th", "tags": "1100100101001000111011101110101010011110011010010110010101100001001110102121212121212111222222121111122122221112111121111112112222112222122121221111111111111111111111", "positions_angstrom": [[2.984, 2.977, 12.608], [4.416, 8.531, 10.023], [0.344, 5.976, 6.336], [9.718, 9.804, 5.524], [4.187, 2.224, 10.38], [4.152, 6.838, 8.023], [7.251, 0.693, 5.409], [9.562, 7.062, 11.452], [0.529, 8.757, 7.643], [7.259, 9.753, 11.318], [0.458, 9.596, 9.015], [3.5, 6.407, 6.596], [5.605, 5.463, 11.775], [6.832, 5.11, 6.886], [0.654, 3.058, 8.068], [5.507, 4.121, 6.754], [6.947, -0.036, 9.837], [9.686, 8.274, 12.598], [8.184, 6.085, 9.202], [6.113, 8.684, 8.028], [1.491, 2.525, 10.439], [5.316, 3.319, 9.833], [8.662, 7.449, 10.072], [4.323, 5.068, 6.139], [0.581, 9.174, 12.508], [1.934, 9.542, 11.671], [7.172, 5.64, 11.762], [5.189, 3.599, 8.262], [0.354, 2.101, 9.352], [5.562, 2.706, 5.882], [7.334, 8.192, 10.576], [8.28, 10.356, 7.612], [7.591, 0.914, 11.851], [6.818, 10.139, 8.295], [4.544, 0.043, 5.492], [2.826, 2.083, 11.244], [4.941, 9.635, 16.575], [5.778, 9.49, 12.099], [9.614, 8.774, 9.601], [5.759, 1.071, 6.046], [3.595, 9.379, 7.643], [4.897, 6.878, 12.074], [6.823, 2.889, 10.244], [9.48, 6.137, 7.266], [5.46, -0.594, 18.135], [8.721, 3.647, 7.616], [3.735, 7.748, 5.634], [1.628, 9.299, 10.103], [0.486, 8.895, 6.009], [9.389, 2.066, 10.041], [9.42, 7.49, 13.99], [1.92, 6.02, 6.814], [4.563, 8.34, 8.447], [3.358, 5.2, 14.222], [1.916, 9.595, 5.564], [4.948, 4.76, 10.48], [0.292, 7.362, 5.44], [4.654, 8.4, 11.612], [8.094, 2.26, 11.079], [8.717, 0.44, 6.14], [3.476, 9.358, 6.014], [0.119, 4.393, 5.857], [10.071, 3.192, 6.851], [3.911, 3.816, 13.66], [9.642, 1.796, 6.139], [0.574, 0.648, 8.639], [3.2, 8.757, 12.253], [2.369, 0.628, 11.853], [6.29, 9.271, 15.737], [8.234, 5.179, 7.753], [8.478, 9.334, 12.45], [5.866, 0.78, 7.642], [6.731, 5.017, 22.837], [10.154, 9.242, 16.396], [4.983, 6.13, 22.546], [8.444, 3.314, 16.639], [6.73, 3.644, 24.309], [4.866, 2.995, 20.253], [1.484, 2.353, 23.937], [8.301, -0.454, 18.444], [3.233, 3.644, 24.308], [6.711, 2.053, 20.218], [8.483, 7.603, 23.933], [3.074, 1.92, 16.694], [1.485, 8.858, 22.35], [3.479, 4.57, 20.32], [8.45, 3.142, 20.31], [8.615, 2.287, 18.474], [3.231, 5.017, 22.834], [3.232, 8.894, 24.309], [10.232, -0.23, 22.833], [10.232, 3.646, 24.31], [3.233, 1.203, 24.363], [6.733, 6.453, 24.362], [1.418, 8.84, 20.25], [1.484, 3.608, 22.353], [10.213, 6.062, 18.529], [9.842, 4.905, 16.838], [7.05, 7.495, 20.291], [1.775, 2.146, 18.321], [10.208, -0.442, 20.692], [8.481, 3.608, 22.354], [8.483, 2.353, 23.936], [8.65, 3.183, 12.27], [10.233, 1.205, 24.361], [3.232, 6.453, 24.359], [4.983, 0.882, 22.546], [10.233, 6.456, 24.361], [4.784, 2.257, 18.344], [3.176, -0.635, 20.735], [10.213, 7.585, 19.926], [8.481, 8.858, 22.349], [10.315, 2.5, 20.517], [1.799, 0.372, 16.218], [7.061, 6.444, 15.14], [2.864, 7.423, 19.973], [8.482, 6.133, 22.545], [3.272, 2.045, 20.777], [9.724, 1.916, 16.026], [6.721, 1.052, 18.411], [1.984, 3.033, 15.501], [3.781, 8.524, 16.682], [1.735, 8.731, 16.47], [6.732, -0.233, 22.836], [1.444, 6.832, 17.604], [6.767, -0.499, 20.685], [10.232, 8.896, 24.302], [1.484, 7.603, 23.933], [4.982, 8.855, 22.352], [1.484, 0.885, 22.546], [8.51, 8.938, 20.158], [1.679, 3.046, 20.158], [4.983, 3.606, 22.351], [6.733, 1.203, 24.362], [6.733, 8.894, 24.308], [4.983, 7.601, 23.935], [7.451, 3.809, 14.964], [8.482, 0.884, 22.545], [3.232, -0.232, 22.837], [3.038, 5.839, 18.767], [1.482, 6.133, 22.544], [6.985, 5.875, 19.135], [10.232, 5.018, 22.837], [4.983, 2.352, 23.935], [6.346, 1.202, 14.242], [4.411, 0.53, 15.974], [4.536, 2.99, 14.926], [10.416, 0.692, 17.788], [1.206, 4.87, 19.299], [1.396, 9.547, 18.435], [7.016, 1.717, 16.628], [8.373, 7.03, 17.958], [8.546, 5.182, 13.406], [0.434, 1.904, 13.82], [6.587, 4.589, 20.644], [5.319, 4.333, 12.959], [1.573, 7.474, 15.019], [4.936, 8.617, 20.045], [5.09, 6.489, 18.692], [8.918, 4.962, 19.658], [0.05, 4.523, 13.951], [1.458, 5.307, 15.512], [3.483, 4.921, 17.023], [6.888, 4.51, 17.575], [8.246, 8.165, 15.979], [5.509, 5.007, 15.887]]}, "run_times": ["melt and quench of 2 cells with the learned potential PET-MAD, 64 runs (166 atoms): 2,287 to 4,981 s each on 4 vCPUs (AMD EPYC, Intel Xeon).", "r²SCAN relaxation, 128 runs (166 atoms): 161 to 1,592 s each on 16 vCPUs (AMD EPYC, Intel Xeon).", "HSE06 single point, 4 runs (166 atoms): 442 to 631 s each on 16 vCPUs (AMD EPYC)."]}